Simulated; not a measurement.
{"series": "Exchange of tBu in Sn(tBu)(NMe2)3 with a co-reactant, in the gas", "what_changes": "the co-reactant", "about": "These values are gathered from the members' own records, and the series may have further members that aren't given here. A pair of members is compared in the methods that have both. The methods disagree on it if two put it in opposite orders, each by more than any stated margin, and it's otherwise too close to tell if one is within that margin. Signs are counted likewise. A percentage is null where the mean size is within the margin. Agreement between methods doesn't show that they're right.", "quantities": [{"quantity": "the reaction's enthalpy at 298 K, in kJ/mol", "methods_and_checks": ["Single points, in Gaussian bases, on PBE0-D3(BJ) structures, with shared vibrational and spin–orbit terms. CCSD(T) is in a triple-zeta basis, with MP2's correction to quadruple zeta. A member may never have been made. The check that follows covers only the members that are marked as within it. On 30 measured exchange enthalpies (nearly all the mean, per ligand, of replacing all of a centre's halides, methyls or hydrides with HF or water), ωB97M-V is off by a mean of 5 kJ/mol (11%), and passes the marks that were set beforehand."], "members": [{"member": "HF, which leaves F on the centre and gives H–tBu", "ωB97M-V": -91.2, "PBE0-D3(BJ)": -86.2, "r²SCAN-D4": -102.5, "ωB97M(2)": -92.2, "CCSD(T)": -82.6}, {"member": "NH3, which leaves NH2 on the centre and gives H–tBu", "ωB97M-V": -25.3, "PBE0-D3(BJ)": -23.1, "r²SCAN-D4": -29.6, "ωB97M(2)": -27.1, "CCSD(T)": -24.5}, {"member": "H2O, which leaves OH on the centre and gives H–tBu", "ωB97M-V": -49.6, "PBE0-D3(BJ)": -45.9, "r²SCAN-D4": -58.2, "ωB97M(2)": -52.3, "CCSD(T)": -46.5}], "agreement": {"margin": 4.0, "all methods": {"on_each_member's_sign": {"agree": 3, "disagree": 0}, "on_each_pair's_order": {"agree": 3, "disagree": 0}}, "PBE0-D3(BJ) against ωB97M-V": {"on_each_member's_sign": {"agree": 3, "disagree": 0}, "on_each_pair's_order": {"agree": 3, "disagree": 0}, "mean_difference": 3.63, "mean_absolute_difference_as_percent_of_the_mean_size": 6.6, "mean_absolute_difference_in_changes_between_members_as_percent_of_their_mean_size": 4.2}, "r²SCAN-D4 against ωB97M-V": {"on_each_member's_sign": {"agree": 3, "disagree": 0}, "on_each_pair's_order": {"agree": 3, "disagree": 0}, "mean_difference": -8.07, "mean_absolute_difference_as_percent_of_the_mean_size": 14.6, "mean_absolute_difference_in_changes_between_members_as_percent_of_their_mean_size": 10.6}, "ωB97M(2) against ωB97M-V": {"on_each_member's_sign": {"agree": 3, "disagree": 0}, "on_each_pair's_order": {"agree": 3, "disagree": 0}, "mean_difference": -1.83, "mean_absolute_difference_as_percent_of_the_mean_size": 3.3, "mean_absolute_difference_in_changes_between_members_as_percent_of_their_mean_size": 2.6}, "CCSD(T) against ωB97M-V": {"on_each_member's_sign": {"agree": 3, "disagree": 0}, "on_each_pair's_order": {"agree": 3, "disagree": 0}, "mean_difference": 4.17, "mean_absolute_difference_as_percent_of_the_mean_size": 7.5, "mean_absolute_difference_in_changes_between_members_as_percent_of_their_mean_size": 11.8}}}, {"quantity": "the saddle point's enthalpy over the separate reactants at 298 K, in kJ/mol", "methods_and_checks": ["Single points, in Gaussian bases, on PBE0-D3(BJ) structures, with shared vibrational and spin–orbit terms. CCSD(T) is in a triple-zeta basis, with MP2's correction to quadruple zeta. A member may never have been made. The check that follows covers only the members that are marked as within it. A check on 9 measured activation energies (of β-hydride elimination from alkyls of B, Al and Ga, and of the decay of SiH4, Si2H6 and GeH4) missed its marks, as only 5 gave a saddle in PBE0. With ωB97M-V added for such saddles, 9 of the same cases give one, and ωB97M-V is off by a mean of 10 kJ/mol (6.3%), and most on Si2H6, whose saddle lies under its products. Its changes between like molecules are 83% off, and too few are clear for a verdict. Any complex of the two reactants isn't calculated here. Where a Lewis acid meets a base such as NH3 or H2O, the barrier from their complex can be higher by 100 kJ/mol or more."], "members": [{"member": "HF, which leaves F on the centre and gives H–tBu", "ωB97M-V": 99.4, "PBE0-D3(BJ)": 97.5, "r²SCAN-D4": 75.6, "ωB97M(2)": 104.0, "CCSD(T)": 111.5}, {"member": "NH3, which leaves NH2 on the centre and gives H–tBu", "ωB97M-V": 191.2, "PBE0-D3(BJ)": 177.8, "r²SCAN-D4": 165.2, "ωB97M(2)": 194.1, "CCSD(T)": 194.7}, {"member": "H2O, which leaves OH on the centre and gives H–tBu", "ωB97M-V": 152.0, "PBE0-D3(BJ)": 144.5, "r²SCAN-D4": 125.2, "ωB97M(2)": 154.5, "CCSD(T)": 158.5}], "agreement": {"margin": 4.0, "all methods": {"on_each_member's_sign": {"agree": 3, "disagree": 0}, "on_each_pair's_order": {"agree": 3, "disagree": 0}}, "PBE0-D3(BJ) against ωB97M-V": {"on_each_member's_sign": {"agree": 3, "disagree": 0}, "on_each_pair's_order": {"agree": 3, "disagree": 0}, "mean_difference": -7.6, "mean_absolute_difference_as_percent_of_the_mean_size": 5.2, "mean_absolute_difference_in_changes_between_members_as_percent_of_their_mean_size": 12.5}, "r²SCAN-D4 against ωB97M-V": {"on_each_member's_sign": {"agree": 3, "disagree": 0}, "on_each_pair's_order": {"agree": 3, "disagree": 0}, "mean_difference": -25.5, "mean_absolute_difference_as_percent_of_the_mean_size": 17.3, "mean_absolute_difference_in_changes_between_members_as_percent_of_their_mean_size": 3.3}, "ωB97M(2) against ωB97M-V": {"on_each_member's_sign": {"agree": 3, "disagree": 0}, "on_each_pair's_order": {"agree": 3, "disagree": 0}, "mean_difference": 3.33, "mean_absolute_difference_as_percent_of_the_mean_size": 2.3, "mean_absolute_difference_in_changes_between_members_as_percent_of_their_mean_size": 2.3}, "CCSD(T) against ωB97M-V": {"on_each_member's_sign": {"agree": 3, "disagree": 0}, "on_each_pair's_order": {"agree": 3, "disagree": 0}, "mean_difference": 7.37, "mean_absolute_difference_as_percent_of_the_mean_size": 5.0, "mean_absolute_difference_in_changes_between_members_as_percent_of_their_mean_size": 9.4}}}]}